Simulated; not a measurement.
{"formula": "LaWN3", "space_group": "P4/mbm", "property": "relaxed structure and formation energy", "method": {"name": "r²SCAN", "program": "dft", "known_error": "On compounds other than oxides and halides in our tests, it missed measured formation enthalpies by 0.06 eV per atom and volumes by 1.6% on average. Its competing phases and elements may have used any of our builds. Put on one zero, their energies agreed within 0.13 meV per atom in nine of ten, but about one magnetic run in fifty ended in another state."}, "notes": ["A learned potential took the relaxation's first steps, and DFT finished it. No distortion of lower symmetry was looked for, except any that an order of spins or orbitals brings, so the crystal may be unstable against one.", "The values with spin–orbit coupling rest on a further run, with no atom moved. All the others leave it out.", "The hull is built from a list of measured and predicted phases of these elements, in the same method. Most of those were relaxed by a learned potential and then loosely by DFT, which in a few left the potential's cell as it was.", "In our tests the cohesive energies of 22 transition metals missed by 0.4 eV per atom on average, and a compound carries its elements' errors in proportion.", "The states at the Fermi level are averaged over about 0.1 eV.", "A label such as N1 counts that element's sites, in the structure's order.", "The formation energy is relative to double hcp La, bcc W and N₂ molecules."], "structure": {"cell": {"a": 5.616, "c": 4.025}, "sites": [["La", "2c", 0, 0.5, 0.5], ["W", "2a", 0, 0, 0], ["N", "2b", 0, 0, 0.5], ["N", "4g", 0.2148, 0.7148, 0]], "relaxed_in": "r²SCAN", "before_relaxation": {"source": "a calculated one from the Open Quantum Materials Database", "space_group": "P4/mbm", "cell": {"a": 5.611, "c": 4.037}, "sites": [["La", "2c", 0, 0.5, 0.5], ["W", "2a", 0, 0, 0], ["N", "2b", 0, 0, 0.5], ["N", "4g", 0.2106, 0.7106, 0]]}}, "values": {"formation_energy_eV_per_atom": -1.164, "energy_above_hull_meV_per_atom": 56, "cohesive_energy_eV_per_atom": 6.42, "band_gap_eV": 0.0, "states_at_fermi_level_per_eV_per_atom": 0.2, "unenhanced_sommerfeld_coefficient_mJ_per_K2_per_mol_of_atoms": 0.46, "density_g_per_cm3": 9.54, "volume_Å3_per_atom": 12.69, "magnetic_order": "none", "formation_energy_with_spin_orbit_eV_per_atom": -1.155, "band_gap_with_spin_orbit_eV": 0.0, "states_at_fermi_level_with_spin_orbit_per_eV_per_atom": 0.19, "dimensions_of_bonding": 3, "is_polar": false, "nearest_neighbours_Å": {"W–N": 2.01, "La–N": 2.64}, "neighbours": {"La": "12 N (4 at 2.64, 4 at 2.81 and 4 at 3.03 Å), 8 W at 3.45 Å and 6 La (4 at 3.97 and 2 at 4.03 Å) [LaN₁₂ cuboctahedron]", "W": "6 N at 2.01 Å and 8 La at 3.45 Å [WN₆ octahedron]", "N1": "2 W at 2.01 Å (180° apart) and 4 La at 2.81 Å", "N2": "2 W at 2.01 Å (164° apart) and 4 La (2 at 2.64 and 2 at 3.03 Å)"}, "shortest_distances_of_other_pairs_Å": {"W–W": 3.97}, "lowest_mixture_of_other_formulas": [{"formula": "La2WN4", "space_group": "Fddd", "share_of_atoms": 0.7, "formation_energy_eV_per_atom": -1.408, "structure_is_by_analogy": true}, {"formula": "W2N3", "space_group": "Cm", "share_of_atoms": 0.25, "formation_energy_eV_per_atom": -0.562, "structure_is_from": "the Materials Project"}, {"formula": "N2", "space_group": "Pa-3", "share_of_atoms": 0.05, "formation_energy_eV_per_atom": -0.016, "structure_is_from": "the Materials Project"}], "energy_above_that_mixture_meV_per_atom": -37}, "measured": ["Measured on LaWN3 (R3c): band gap 1.2 eV (powder)."], "notes_on_the_results": {"notes": ["Through its 12 N, La shares faces with 6 La and 8 W, and corners with 12 La. Through its 6 N, W shares faces with 8 La, and corners with 6 W (W–N–W 164 to 180°).", "The crystal lies 56 meV per atom above another structure of this formula, one from the Materials Project in space group R3c. That structure has a formation energy of −1.220 eV per atom and 13.0 Å³ per atom, and is listed with 10 atoms in its primitive cell. On its own mesh of k-points, that structure's gap is 1.5 eV in r²SCAN.", "No lower state came from starting with parallel spins.", "It has no gap, as the valence and conduction bands overlap, by at least 0.58 eV.", "With spin–orbit coupling it has no gap, as the valence and conduction bands overlap by at least 0.43 eV. Without it there is none, as they overlap by at least 0.58 eV. The two overlaps come from different k-points, so a change in them needn't all be the coupling's."]}, "run_times": {"relaxation_and_ground_state": ["The learned potential PET-MAD, first guess at the structure, which DFT may not use (10 atoms): 11 s on 4 vCPUs (AMD EPYC).", "r²SCAN single point, 5 runs (10 atoms): from 10 s (250 k-points, light settings) to 17 s (686 k-points) on 4 vCPUs (Intel Xeon), summing to 70 s.", "r²SCAN relaxation (10 atoms, 300 k-points, 6 steps): 20 s on 4 vCPUs (Intel Xeon).", "r²SCAN single point with band energies, 2 runs (10 atoms, 350 k-points): 7 s (bands at 176 k-points) and 9 s (bands at 523 k-points) on 16 vCPUs (Intel Xeon).", "r²SCAN single point with band energies, 2 runs (10 atoms, 350 k-points): 11 s (bands at 6 k-points) and 17 s (bands at 29 k-points) on 4 vCPUs (Intel Xeon).", "r²SCAN single point with density of states (10 atoms, 175 k-points, 1,400-point k-mesh for the density of states): 13 s on 4 vCPUs (Intel Xeon).", "r²SCAN+SOC single point with density of states (10 atoms, 175 k-points, 1,400-point k-mesh for the density of states): 18 s on 16 vCPUs (Intel Xeon).", "r²SCAN+SOC single point with band energies (10 atoms, 175 k-points, bands at 13 k-points): 13 s on 16 vCPUs (Intel Xeon).", "Together these used 22 vCPU-minutes."]}}